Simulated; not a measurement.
{"formula": "Bi2MgSnO6", "space_group": "R3", "property": "shifts of the vibrations at Γ with pressure", "method": {"name": "harmonic modes at Γ, from force constants by perturbation theory in r²SCAN, in cells with 2% less and more volume, with the shape and atoms relaxed", "program": "The DFT code, with our own scripts for the modes and their slopes", "known_error": "In our tests on 14 insulators without moments, half of 62 measured slopes, all under 10 cm⁻¹ per GPa, were met within 0.4, and nine in ten within 1.1."}, "notes": ["A Grüneisen parameter is −d ln ν/d ln V, and a slope is that times the frequency over the bulk modulus, both at zero pressure and 0 K.", "In our tests, two codes' Grüneisen parameters differed by up to 0.15 for lines above 170 cm⁻¹, and mostly by up to 0.4 for those from 90 to 150, and none under 90 was compared. For a line near 90 cm⁻¹ that pressure softens fast, they were −5.9 and −4.4.", "Polar modes are taken at their transverse frequencies.", "The vibrations are calculated without spin–orbit coupling, which can shift them with such heavy atoms.", "The remaining notes are on the crystal's structure and ground state.", "With spin–orbit coupling a gap in r²SCAN is usually too narrow, so it needn't be nearer the real one than the gap without."], "values": {"highest_mode_slope_cm-1_per_GPa": 6.4, "highest_mode_gruneisen_parameter": 0.87, "least_gruneisen_parameter_of_modes_from_50_cm-1": -0.51, "modes": [{"frequency_cm-1": 77, "symmetry": "E", "allowed_in": "Raman and infrared", "gruneisen_parameter": 0.8, "slope_cm-1_per_GPa": 0.7, "kinetic_energy_and_motion": "Bi 85%"}, {"frequency_cm-1": 114, "symmetry": "A", "allowed_in": "Raman and infrared", "gruneisen_parameter": 0.8, "slope_cm-1_per_GPa": 1.0, "kinetic_energy_and_motion": "Bi 83%"}, {"frequency_cm-1": 136, "symmetry": "E", "allowed_in": "Raman and infrared", "gruneisen_parameter": 0.4, "slope_cm-1_per_GPa": 0.6, "kinetic_energy_and_motion": "Bi 45%, O 27%, Sn 25%"}, {"frequency_cm-1": 153, "symmetry": "A", "allowed_in": "Raman and infrared", "gruneisen_parameter": 1.4, "slope_cm-1_per_GPa": 2.4, "kinetic_energy_and_motion": "O 45%, Bi 33%, Sn 17%"}, {"frequency_cm-1": 237, "symmetry": "A", "allowed_in": "Raman and infrared", "gruneisen_parameter": 2.24, "slope_cm-1_per_GPa": 6.0, "kinetic_energy_and_motion": "O 65%, Sn 22%"}, {"frequency_cm-1": 248, "symmetry": "E", "allowed_in": "Raman and infrared", "gruneisen_parameter": -0.27, "slope_cm-1_per_GPa": -0.7, "kinetic_energy_and_motion": "O 80%, Sn 18%"}, {"frequency_cm-1": 288, "symmetry": "E", "allowed_in": "Raman and infrared", "gruneisen_parameter": 0.58, "slope_cm-1_per_GPa": 1.9, "kinetic_energy_and_motion": "O 73%, Sn 19%"}, {"frequency_cm-1": 292, "symmetry": "A", "allowed_in": "Raman and infrared", "gruneisen_parameter": 2.05, "slope_cm-1_per_GPa": 6.7, "kinetic_energy_and_motion": "O 84%"}, {"frequency_cm-1": 319, "symmetry": "E", "allowed_in": "Raman and infrared", "gruneisen_parameter": 1.4, "slope_cm-1_per_GPa": 5.0, "kinetic_energy_and_motion": "Mg 63%, O 29%; stretches Mg–O"}, {"frequency_cm-1": 324, "symmetry": "A", "allowed_in": "Raman and infrared", "gruneisen_parameter": 0.71, "slope_cm-1_per_GPa": 2.6, "kinetic_energy_and_motion": "Mg 43%, O 32%, Sn 19%"}, {"frequency_cm-1": 327, "symmetry": "A", "allowed_in": "Raman and infrared", "gruneisen_parameter": 0.19, "slope_cm-1_per_GPa": 0.7, "kinetic_energy_and_motion": "O 65%, Mg 29%"}, {"frequency_cm-1": 345, "symmetry": "E", "allowed_in": "Raman and infrared", "gruneisen_parameter": -0.51, "slope_cm-1_per_GPa": -2.0, "kinetic_energy_and_motion": "O 86%"}, {"frequency_cm-1": 373, "symmetry": "E", "allowed_in": "Raman and infrared", "gruneisen_parameter": 0.02, "slope_cm-1_per_GPa": 0.1, "kinetic_energy_and_motion": "O 97%"}, {"frequency_cm-1": 469, "symmetry": "E", "allowed_in": "Raman and infrared", "gruneisen_parameter": 1.24, "slope_cm-1_per_GPa": 6.5, "kinetic_energy_and_motion": "O 94%; stretches Sn–O and Mg–O"}, {"frequency_cm-1": 472, "symmetry": "A", "allowed_in": "Raman and infrared", "gruneisen_parameter": -0.39, "slope_cm-1_per_GPa": -2.1, "kinetic_energy_and_motion": "O 98%"}, {"frequency_cm-1": 567, "symmetry": "E", "allowed_in": "Raman and infrared", "gruneisen_parameter": 1.35, "slope_cm-1_per_GPa": 8.6, "kinetic_energy_and_motion": "O 93%; stretches Sn–O and Mg–O"}, {"frequency_cm-1": 571, "symmetry": "A", "allowed_in": "Raman and infrared", "gruneisen_parameter": 0.68, "slope_cm-1_per_GPa": 4.4, "kinetic_energy_and_motion": "O 95%; stretches Sn–O and Mg–O"}, {"frequency_cm-1": 656, "symmetry": "A", "allowed_in": "Raman and infrared", "gruneisen_parameter": 0.87, "slope_cm-1_per_GPa": 6.4, "kinetic_energy_and_motion": "O 100%; stretches Sn–O"}], "bulk_modulus_GPa": 89, "percent_change_of_axes_for_1_percent_of_volume": {"a": 0.24, "c": 0.52}}, "structure": {"cell": {"a": 5.7, "c": 14.234}, "sites": [["Bi", "3a", 0, 0, 0], ["Bi", "3a", 0, 0, 0.5003], ["Mg", "3a", 0, 0, 0.2188], ["Sn", "3a", 0, 0, 0.7154], ["O", "9b", 0.1027, 0.3617, 0.2823], ["O", "9b", 0.1046, 0.7502, 0.7821]], "relaxed_in": "r²SCAN", "starting_structure": "a calculated one, made by putting other elements into a structure from the Materials Project or the Crystallography Open Database and relaxing it with the learned potential PET-OMat"}, "ground_state": {"method": "r²SCAN", "program": "dft", "energy_above_hull_meV_per_atom": 31, "magnetic_order": "none"}, "notes_on_the_results": {"notes": ["A separate calculation of its harmonic spectrum, by frozen waves, found no imaginary mode at its own wavevectors.", "The remaining notes are on the crystal's structure and ground state.", "Without spin–orbit coupling, a wide gap in r²SCAN of an oxide of Bi is typically within about 10% of the measured edge of absorption."]}, "run_times": {"this_property": ["r²SCAN relaxation in a fixed cell, 5 runs (10 atoms, 7×7×7 k-mesh): from 9 s (1 step) to 18 s (5 steps) on 16 vCPUs (AMD EPYC), summing to 72 s.", "r²SCAN DFPT Γ-point phonons with their ground state, 3 runs (10 atoms, 4×4×4 k-mesh): 17 to 27 s each on 16 vCPUs (Intel Xeon), summing to 67 s.", "Together these used 37 vCPU-minutes."]}}